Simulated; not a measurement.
{"formula": "In3PO4", "space_group": "P6_3", "property": "point defect", "of": {"defect": "Mg on In's site"}, "method": {"name": "HSE06 supercell at one k-point, with the atoms held where r²SCAN left them after a search in PBEsol, and corrected for its size", "program": "VASP 6.6.1, with our DFT code for the band gap and the permittivities, our DFT code for the step to the valence-band top, and pydefect 0.10.1 for the correction", "known_error": "Twenty donors' levels were 0.13 eV from measured ones on average, but the eight deeper than 0.1 eV were 0.3 off and the worst 1.2. Any check of this hybrid's levels against measurement, here or in the notes, used r²SCAN's step from the supercell's highest filled level to the valence-band top. None was repeated with the hybrid's own step, which is used here. That step is calculated in our DFT code, and is taken to be the same in VASP."}, "notes": ["Charges from +1 to −1 were calculated, in a supercell of 48 atoms whose images lie 9.6 Å apart. There, at one mean-value k-point, away from Γ, VASP relaxed eleven defect structures with PBEsol, and then, with r²SCAN, the best at each charge that the defect held. A relaxation stops, often at its first step in the second functional, once it is predicted to gain under 4 meV more in the first or 8 meV in the second, and that gain is counted. One that runs out of steps may have up to 50 meV left. The size correction (after Kumagai and Oba) uses a static permittivity of 19.4 to 19.8 by axis.", "Only the nearest neighbours are listed, so longer bonds may be left out.", "The remaining notes are on the crystal's structure and ground state.", "The gap of an oxide of Zn, Cd, In or tetravalent Sn in r²SCAN is often half the real one."], "caution": "Some of these results are doubtful; see the notes after them.", "values": {"host_band_gap_eV": 1.18, "stable_charges": [1, 0, -1], "transition_levels": [{"charges": "+1/0", "above_valence_band_eV": 0.71, "below_conduction_band_eV": 0.48}, {"charges": "0/-1", "above_valence_band_eV": 0.78, "below_conduction_band_eV": 0.4}]}, "structure": {"cell": {"a": 8.324, "c": 4.835}, "sites": [["In", "6c", 0.0871, 0.351, 0], ["P", "2b", "1/3", "2/3", 0.5107], ["O", "2b", "1/3", "2/3", 0.1896], ["O", "6c", 0.1319, 0.5513, 0.6177]], "relaxed_in": "r²SCAN", "starting_structure": "a calculated one, made by putting other elements into a structure from the Materials Project or the Crystallography Open Database and relaxing it with the learned potential PET-OMat"}, "ground_state": {"method": "r²SCAN", "program": "our DFT code", "energy_above_hull_meV_per_atom": 51, "magnetic_order": "none"}, "notes_on_the_results": {"notes": ["VASP then ran HSE06 on three of the defect's structures and on the perfect cell, with the atoms held. Those are the states that were stable in r²SCAN or might become so, and the hybrid hasn't tested any other charge. The valence-band top is the perfect cell's highest level, moved by HSE06's own step from its k-point to the true top, and the gap of 1.2 eV is HSE06's by our DFT code. The step from the perfect cell's highest filled level to the valence-band top is 0.31 eV, by two HSE06 runs in our DFT code on r²SCAN's structures: the perfect supercell at its one k-point, and the crystal's own cell on a k-mesh. Having only one k-point shifts that level, usually downwards through the exact exchange, and counting the step from it cancels that error.", "As the Fermi level rises through the gap, the defect's charge goes from +1 to 0, then −1. (+1/0) lies 0.71 eV above the valence-band top and 0.48 eV below the conduction-band bottom. (0/−1) lies 0.78 eV above the valence-band top and 0.40 eV below the conduction-band bottom.", "Counting from the valence-band top, the study from r²SCAN's energies, in the same gap, has (+1/0) at 0.68 eV; (0/−1) at 0.82 eV. That study's figures are by VASP.", "At a charge of +1, it has 3 O at 1.90 to 1.92 Å, where In had 3 O at 2.39 to 2.56 Å, and lies 1.0 Å off the site. At a charge of 0, with one unpaired electron and 50% of the atoms' spin on two In, it has 3 O at 1.94 to 1.97 Å, where In had 3 O at 2.39 to 2.56 Å, and lies 0.8 Å off the site, and 2 In atoms have moved 0.6 to 0.8 Å off their sites. At a charge of −1, it has 3 O at 1.95 to 2.00 Å, where In had 3 O at 2.39 to 2.56 Å, and lies 0.8 Å off the site, and 2 In atoms have moved 0.8 to 1.0 Å off their sites.", "The charge 0 is stable by only 0.04 eV, which is within this method's error, so it may not be stable at all."]}, "run_times": {"this_property": ["Our DFT code, r²SCAN single point (16 atoms, 45 k-points): 10 s on 4 vCPUs (Intel Xeon).", "Our DFT code, HSE06 single point with band energies (16 atoms, 96 k-points, bands at 4 k-points): 3.0 min on 16 vCPUs (AMD EPYC).", "Our DFT code, r²SCAN single point with band energies (16 atoms, 96 k-points, bands at 4 k-points): 21 s on 4 vCPUs (AMD EPYC).", "Our DFT code, r²SCAN DFPT Γ-point phonons, permittivity and Born charges with their ground state (16 atoms, 96 k-points, further k-points of its own for the field's response): 85 s on 16 vCPUs (AMD EPYC).", "pydefect, finite-size charge corrections, 12 runs: 2 to 3 s each on 4 vCPUs, summing to 27 s.", "Our DFT code, HSE06 single point of the perfect supercell for the step to the valence-band top (48 atoms, 1 k-point): 21 s on 16 vCPUs (Intel Xeon).", "Our DFT code, HSE06 single point with band edges for the step to the valence-band top (16 atoms, 80 k-points): 73 s on 16 vCPUs (Intel Xeon).", "Its runs, timed or not, include those on the perfect crystal, and the semilocal search for the defect's structures."]}}